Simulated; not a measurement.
{"formula": "SrHfN2", "space_group": "R-3m", "property": "Seebeck coefficient against doping and temperature", "of": {"carriers": "electrons"}, "method": {"name": "Boltzmann equation at a constant relaxation time, on r²SCAN's bands with spin–orbit coupling", "program": "The DFT code and BoltzTraP2 26.3.1", "known_error": "In our tests on 18 doped crystals with gaps under 1 eV in r²SCAN, it missed 76 measured coefficients by 24 μV/K in the median, and nine in ten by under 100."}, "notes": ["The undoped values hang on the gap, and the coefficient above all on the assumption that electrons and holes have the same relaxation time. At 300 K they hold only for a perfect crystal, since a real one's defects can outnumber so few carriers.", "Each mass is that of one parabolic band with as many electrons and the same conductivity or Seebeck coefficient. Those are of the electrons alone, and count the undoped crystal's own among them.", "The values without an axis are for grains of all orientations side by side.", "While one sign of carrier conducts, the coefficient depends on how the relaxation time changes with energy, and not on its length. The second set of values has scattering in proportion to the density of states, which in doped crystals missed measurements by more, nearly always falling short, and sometimes had the wrong sign.", "The highest power factor is sought among the dopings of 10¹⁷ to 10²¹ per cm³ that give the coefficient the carriers' own sign, and leave the Fermi level within 0.5 eV of the gap.", "Doping only moves the Fermi level in the static crystal's bands, which is crude at 10²¹ per cm³. Phonon drag and polarons are left out, and whether the crystal can be so doped or so heated isn't calculated.", "The remaining notes are on the crystal's structure and ground state.", "A real form can lie above another if it is made at high pressure or temperature. DFT can also misrank two forms, as r²SCAN puts rutile above anatase, and hcp Co above bcc."], "caution": "Some of these results are doubtful; see the notes after them.", "values": {"net_doping_per_cm3": [1e+18, 1e+19, 1e+20, 1e+21], "seebeck_coefficient_microvolt_per_K": {"300 K": [-458, -264, -100, -25], "600 K": [-535, -353, -169, -50], "900 K": [-281, -384, -217, -74]}, "seebeck_coefficient_with_scattering_by_density_of_states_microvolt_per_K": {"300 K": [-412, -220, -67, -12], "600 K": [-484, -304, -125, -24], "900 K": [-287, -337, -168, -39]}, "seebeck_coefficient_by_axis_microvolt_per_K": {"a": {"300 K": [-459, -265, -100, -26], "600 K": [-532, -354, -170, -51], "900 K": [-241, -381, -218, -75]}, "c": {"300 K": [-458, -264, -99, -25], "600 K": [-540, -352, -168, -49], "900 K": [-369, -392, -216, -72]}}, "conductivity_over_relaxation_time_1e18_per_ohm_m_s": {"300 K": [0.097, 0.97, 9.2, 75], "600 K": [0.095, 0.92, 8.9, 74], "900 K": [0.3, 0.92, 8.5, 73]}, "conductivity_over_relaxation_time_by_axis_1e18_per_ohm_m_s": {"a": {"300 K": [0.095, 0.94, 9.0, 74], "600 K": [0.093, 0.9, 8.7, 73], "900 K": [0.31, 0.91, 8.4, 72]}, "c": {"300 K": [0.1, 1.0, 9.6, 76], "600 K": [0.098, 0.95, 9.2, 75], "900 K": [0.28, 0.95, 8.8, 74]}}, "undoped_seebeck_coefficient_microvolt_per_K": {"300 K": -392, "600 K": -255, "900 K": -201}, "undoped_seebeck_coefficient_with_scattering_by_density_of_states_microvolt_per_K": {"300 K": -120, "600 K": -214, "900 K": -229}, "undoped_seebeck_coefficient_by_axis_microvolt_per_K": {"a": {"300 K": -253, "600 K": -181, "900 K": -152}, "c": {"300 K": -738, "600 K": -435, "900 K": -317}}, "undoped_conductivity_over_relaxation_time_1e18_per_ohm_m_s": {"300 K": 2.1e-05, "600 K": 0.02, "900 K": 0.27}, "undoped_conductivity_over_relaxation_time_by_axis_1e18_per_ohm_m_s": {"a": {"300 K": 2.2e-05, "600 K": 0.021, "900 K": 0.28}, "c": {"300 K": 1.8e-05, "600 K": 0.017, "900 K": 0.24}}, "undoped_carriers_of_each_sign_per_cm3": {"300 K": 140000000000000.0, "600 K": 1.4e+17, "900 K": 2.1e+18}, "fermi_level_above_the_conduction_band_bottom_eV": {"300 K": [-0.07, -0.01, 0.09, 0.41], "600 K": [-0.2, -0.08, 0.07, 0.41], "900 K": [-0.28, -0.17, 0.03, 0.4]}, "conductivity_mass_in_electron_masses": {"300 K": [0.29, 0.29, 0.31, 0.38], "600 K": [0.31, 0.31, 0.32, 0.38], "900 K": [0.32, 0.32, 0.33, 0.39]}, "seebeck_mass_in_electron_masses": {"300 K": [0.76, 0.76, 0.78, 0.84], "600 K": [0.78, 0.78, 0.79, 0.85], "900 K": [0.79, 0.79, 0.8, 0.85]}, "highest_power_factor_over_relaxation_time_1e10_W_per_m_K2_s": {"300 K": 9.6, "600 K": 26, "900 K": 47}, "doping_at_that_power_factor_per_cm3": {"300 K": 6e+19, "600 K": 2e+20, "900 K": 3e+20}, "seebeck_coefficient_at_that_power_factor_microvolt_per_K": {"300 K": -132, "600 K": -135, "900 K": -135}, "gap_of_these_bands_eV": 0.59}, "structure": {"cell": {"a": 3.341, "c": 17.712}, "sites": [["Sr", "3a", 0, 0, 0], ["Hf", "3b", 0, 0, 0.5], ["N", "6c", 0, 0, 0.2328]], "relaxed_in": "r²SCAN", "starting_structure": "a calculated one from the Materials Project"}, "ground_state": {"method": "r²SCAN", "program": "dft", "energy_above_hull_meV_per_atom": 17, "magnetic_order": "none"}, "notes_on_the_results": {"notes": ["The undoped crystal's own electrons and holes change the coefficient by 10 μV/K or more up to 10¹⁸ per cm³ at 600 K and up to 10¹⁹ at 900 K, and the second set's often at heavier doping and lower temperature too. Those values hang on the gap, and on giving electrons and holes the same relaxation time. r²SCAN usually makes a gap too narrow. HSE06 gives these bands a gap of 1.13 eV.", "The bands have a gap of 0.59 eV, against a gap of 0.63 eV without spin–orbit coupling.", "Within 0.3 eV of their bottom, the conduction bands have minima at the zone-boundary point k = (0, 0.5, 1) (3 valleys). Here k is in the reciprocal axes of the conventional cell. Valleys with a barrier of under 15 meV between them count as one. Where two bands cross, the interpolation can make the crossing look like a valley.", "The sums count the calculated bands' states within 1.2 eV of the band edges, with BoltzTraP2's limit on the Fermi function's argument (fd._FD_XMAX) set to 60. For the second set, our script finds the mean squared velocity at each energy in bins of 0.005 meV, on up to eight randomly shifted k-meshes.", "BoltzTraP2 interpolated the bands from 256 k-points that symmetry leaves distinct, and misses further points near the edges by about 1 meV. As a check, the sums were repeated with those further points in the interpolation, with other random shifts. That changes the given tables of Seebeck coefficients and conductivities by 1% or less, with a coefficient's size taken as at least 86 μV/K and at most 500.", "The remaining notes are on the crystal's structure and ground state.", "The crystal lies 17 meV per atom above another structure of this formula, one from the Materials Project in space group P4/nmm.", "At its size, the gap in r²SCAN is typically 20 to 40% too narrow, by our tests, and can be under half the real one."]}, "run_times": {"this_property": ["r²SCAN+SOC single point with band energies, 2 runs (4 atoms, 432 k-points): 19 s (bands at 98 k-points) and 19 s (bands at 88 k-points) on 4 vCPUs (AMD EPYC).", "r²SCAN+SOC single point with band energies (4 atoms, 432 k-points, bands at 110 k-points): 9 s on 16 vCPUs (AMD EPYC).", "BoltzTraP2, band interpolation and Boltzmann transport, 2 runs (4 atoms, 4 bands): 14 s (256 irreducible k-points) and 17 s (296 irreducible k-points) on 4 vCPUs (AMD EPYC).", "BoltzTraP2, band interpolation and search for valleys (4 atoms, 4 bands, 256 irreducible k-points): 6 s on 4 vCPUs (AMD EPYC).", "Together these used 7.4 vCPU-minutes."]}}